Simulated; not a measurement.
{"formula": "ScMgPdPt", "space_group": "P4mm", "property": "orbital make-up of the electronic states", "method": {"name": "r²SCAN, with Löwdin's projections of the states", "program": "our DFT code", "known_error": "In our tests on 61 crystals, our DFT code and VASP agreed within 0.05 eV on a centre and 1 point on a share nine times in ten, but another choice of orbitals often changes a share by 10 to 60% of itself, and typically moves a centre by 0.1 eV, or by 0.3 for an early metal's d and 0.7 for a metal's p."}, "notes": ["Our DFT code projects the states on free atoms' orbitals, made orthogonal by Löwdin's method, and our own script averages over energy, so counts and shares are approximate.", "A shell's centre is the mean energy of the middle 80% of its filled states, over all its element's atoms, and its marks are the means around their 10% and 90% points. Its count includes its share of the bonds, so a formally empty shell has one too.", "Energies are from the Fermi level, and states are counted down to −12 eV, or −17 for Sc 3d. A shell may have gaps between its marks, so its centre is a mean and needn't be a level. Weight in a distant band can pull a mark far out, and the centre too.", "Densities of states are of both spins, and are converged to about 5%, except beside narrow peaks and in dips. Those at the Fermi level are averaged over about 0.1 eV, so beside a steep edge they take in its tail.", "The d shell of Sc is wide enough to take in part of the neighbours' states, so its weight in the filled states and at the Fermi level can be too high.", "These states are calculated without spin–orbit coupling, which would split Pt 5d."], "caution": "Some of these results are doubtful; see the notes after them.", "structure": {"cell": {"a": 3.279, "c": 6.246}, "sites": [["Sc", "1a", 0, 0, 0], ["Mg", "1a", 0, 0, 0.4937], ["Pd", "1b", 0.5, 0.5, 0.7381], ["Pt", "1b", 0.5, 0.5, 0.2447]], "relaxed_in": "r²SCAN", "starting_structure": "a calculated one from the Open Quantum Materials Database"}, "values": {"filled_shells": {"Sc 3d": {"electrons_per_atom": 1.8, "centre_eV": -2.92, "lower_mark_eV": -4.9, "upper_mark_eV": -0.5}, "Pd 4d": {"electrons_per_atom": 9.5, "centre_eV": -3.47, "lower_mark_eV": -4.6, "upper_mark_eV": -2.4}, "Pt 5d": {"electrons_per_atom": 9.2, "centre_eV": -3.67, "lower_mark_eV": -4.9, "upper_mark_eV": -2.2}}, "states_at_the_fermi_level_per_eV_per_atom": 0.44, "mean_states_per_eV_per_atom_in_ranges_from_the_fermi_level": {"−1.5 to 0 eV": 0.34, "−0.3 to 0 eV": 0.46, "0 to 0.3 eV": 0.46, "0 to 1.5 eV": 0.59}, "shares_at_the_fermi_level_percent": {"Sc 3d": 28, "Pt 5d": 14, "Pd 4d": 11, "the rest": 47}, "states_at_the_fermi_level_per_eV_per_atom_of_its_element": {"Sc 3d": 0.5, "Pd 4d": 0.19, "Pt 5d": 0.25}}, "ground_state": {"method": "r²SCAN", "program": "our DFT code", "energy_above_hull_meV_per_atom": 28, "magnetic_order": "none"}, "notes_on_the_results": {"notes": ["Within 1.5 eV of the Fermi level the density of states, per eV and atom and averaged over about 0.1 eV, is highest (1.02) at +1.45 eV. Within 1.5 eV of the Fermi level it is lowest (0.27) at −1.40 eV.", "The rest of the states lies in shells that aren't named, such as most elements' outer s, or in no orbital, as between the atoms. At the Fermi level it is so large that the named shells are a poor description. Most metals' empty p shells aren't projected on, so their neighbours' counts and shares take in part of that weight."]}, "run_times": {"this_property": ["Our DFT code, r²SCAN single point with density of states (4 atoms, 726 k-points, 4,400-point k-mesh for the density of states): 29 s on 4 vCPUs (AMD EPYC)."]}}